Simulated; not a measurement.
{"fragment": "Ti(CH3CH(CH3)OH)N", "formula": "TiC3H8NO", "face": "TiN(100)", "about": "Part of a network of reactions for the thermal atomic layer deposition of TiN on itself. The slab was cut from the crystal at rev-vdW-DF2's lattice (a = 4.230 Å), and is 6.4 Å thick, with its lowest 50% of atoms held and N and Ti outermost. In rev-vdW-DF2 it had the lowest surface energy of 6 endings with the film's own formula, of 6 low-index faces that aren't polar, each in its smallest cell. In rev-vdW-DF2's tests of this slab with Cl, CO and an adatom, a finer k-mesh than the energies' moved an energy of adsorption by up to 0.03 eV (1.4%), a wider cell (where the site was the same) by 0.010 eV (0.5%), and more held layers by 0.12 eV (6.2%), where the percentages are of those energies' mean size. Its low work function can bring the program's warning of density in the vacuum, but 7.5 Å more vacuum moved the energies of NH₃, NH₂ and Br by under 0.001 eV (0.1% of their binding). Vibrations are taken on a rigid slab, so by the reduced mass the stretch of a bond to one of its N, other than H's, can be a quarter or more too low.", "method": "Plane-wave PAW DFT. rev-vdW-DF2 made the structures and vibrations, from starts that learned potentials proposed, and r²SCAN+rVV10, optB88-vdW and RPBE are single points on those structures. optB88-vdW is close kin to rev-vdW-DF2, so their agreement shows little, and RPBE has no dispersion, so it binds large fragments too weakly. A star marks what is adsorbed. Each fragment is alone in its cell on a clean face, where a film that grows is crowded and rough. Energies are electronic, with no zero-point energy unless they say so. The slab is Ti48N48, with its lowest 48 atoms held, in a cell of 1.07 nm² by 25 Å, with a dipole correction. Its k-mesh is 2×2 shifted for structures and 3×3 for energies, which are extrapolated from a Gaussian smearing of 0.2 eV. Each energy had a search for lower electronic states. rev-vdW-DF2's also tested for a magnet, and the other methods have spin only where it found one. Free molecules and solids were relaxed in rev-vdW-DF2 too, in cells and meshes of their own, and each method has one cutoff for them and the slab. Atoms count as bonded within 1.22 times the sum of their covalent radii plus 0.1 Å, and hollows of different stacking aren't told apart. Wavenumbers are with the slab held still, so by the reduced mass the stretch of a bond to one of its atoms is too low, by up to about half where that atom is much the lighter.", "search": "The learned potential PET-MAD relaxed 112 starts, which were made by docking it at random sites. It then tried 96 changes to the lowest. Another learned potential relaxed 144 more starts. DFT relaxed 5 of the proposed structures.", "known_errors": ["Against 9 binding energies of H, O and small molecules on Ru, Rh and Ir, derived from measurements, the mean absolute error was 0.33 eV (29% of the mean size) in rev-vdW-DF2, 0.49 (43%) in r²SCAN+rVV10, 0.33 (29%) in optB88-vdW and 0.29 (25%) in RPBE. In rev-vdW-DF2, all of them were too strong. RPBE's error is mostly that of NH₃ and two alkanes, which it binds too weakly or not at all. In rev-vdW-DF2, 7 differences between them of over 0.2 eV (0.61 on average) were 25% off, and 100% had the right sign. So rev-vdW-DF2 missed our pass mark (0.2 eV and 25%, with differences under 50% off and 85% right in sign). Trends between faces are barely tested. No measured case had a halogen, a precursor or a large ligand, or was on Mo or a compound.", "In all 26 whole reactions that were checked against tabulated enthalpies (of metal halides, carbonyls and RuO₄), all four methods put the way from the gaseous precursor to the film too far uphill, by a mean 1.6 to 1.9 eV a molecule (47% to 57% of the mean size). Their spread doesn't show this error, and how it's shared among the steps is unknown.", "A random 75 early fragments were searched again, about three times as hard and from another seed. In rev-vdW-DF2 that found a state over 0.1 eV lower (3% of a mean formation energy) in 6 of them, by at most 0.8 eV. The larger ones among them had had about 50 to 65 starts on PET-MAD, where later ones have 112."], "formation_energy_eV": {"reaction": "Ti(solid) + 3 CH4(g) + H2O(g) + NH3(g) → Ti(CH3CH(CH3)OH)N* + 4.5 H2(g)", "rev-vdW-DF2": 1.92, "r²SCAN+rVV10": 2.07, "optB88-vdW": 1.6, "RPBE": 3.43, "range": "1.83 eV, 81% of their mean size (0.47 eV without RPBE)", "signs": "agree"}, "in_rev-vdW-DF2": {"bonded": "Ti to 1 N and 4 Ti; N to 1 Ti", "bonds_to_the_slab_Å": {"Ti1–N(s)": [1.95], "Ti1–Ti(s)": [2.75, 2.92, 3.12, 3.12], "N14–Ti(s)": [1.9]}, "own_bonds_Å": {"C2–C6": 1.52, "C6–C8": 1.51, "Ti1–O12": 2.14, "C6–O12": 1.48, "Ti1–N14": 1.74}, "bader_charge_e": -0.04, "bader_charges_e": {"Ti1": 1.24, "C2": 0.01, "C6": 0.43, "C8": 0.01, "O12": -1.12, "N14": -1.24}, "work_function_eV": {"clean": 3.17, "with_it": 2.54}, "d_band_centre_of_the_bonded_atoms_when_clean_eV": 0.79, "largest_move_of_a_slab_atom_Å": 0.35, "wavenumbers_cm-1": "22 47 59 74 100 141 198 203 216 234 274 352 371 390 463 481 552 781 806 897 911 922 1064 1094 1152 1234 1321 1342 1364 1370 1426 1432 1441 1452 2924 2930 2935 2996 3002 3011 3023 3600", "poses_and_their_eV_above_it_on_the_structures_mesh": [["Ti to 1 N and 4 Ti; N to 1 Ti", 0.0], ["Ti to 1 N and 4 Ti; N to 1 Ti", 0.02]], "structure_Å": "Ti1 0.00 0.00 1.97; C2 -3.34 0.42 3.97; H3 -3.41 0.27 2.88; H4 -4.22 0.99 4.31; H5 -3.38 -0.57 4.45; C6 -2.07 1.16 4.32; H7 -1.97 1.27 5.41; C8 -1.96 2.52 3.65; H9 -2.05 2.41 2.56; H10 -2.78 3.17 4.01; H11 -1.01 3.01 3.89; O12 -0.90 0.38 3.88; H13 -0.94 -0.52 4.27; N14 0.45 -1.68 2.05; Ti(s) -0.31 2.28 -0.14; Ti(s) 2.26 0.57 -0.10; Ti(s) -2.04 -0.30 -0.10; Ti(s) 0.55 -2.02 0.19; N(s) 0.11 0.13 0.03"}, "run_times": ["a search for a fragment's poses with the learned potential PET-MAD (110 atoms): 635 s on 16 vCPUs (Intel Xeon).", "relaxations with a learned potential, and not DFT (110 atoms): 35 s on one shared H100.", "rev-vdW-DF2 relaxation of a slab, 6 runs (96 to 110 atoms): 72 to 2,560 s each on 16 vCPUs (AMD EPYC, Intel Xeon).", "rev-vdW-DF2 single point on a slab, with a search for lower electronic states, 3 runs (96 to 110 atoms): 53 to 745 s each on 16 vCPUs (AMD EPYC, Intel Xeon).", "r²SCAN+rVV10 single point on a slab, with a search for lower electronic states, 2 runs (96 to 110 atoms): 141 to 218 s each on 16 vCPUs (AMD EPYC, Intel Xeon).", "optB88-vdW single point on a slab, with a search for lower electronic states, 2 runs (96 to 110 atoms): 53 to 82 s each on 16 vCPUs (AMD EPYC).", "RPBE single point on a slab, with a search for lower electronic states, 2 runs (96 to 110 atoms): 64 to 125 s each on 16 vCPUs (AMD EPYC, Intel Xeon).", "rev-vdW-DF2 force constants of an adsorbate by finite differences in the DFT code, 3 runs (110 atoms): 414 to 696 s each on 16 vCPUs (AMD EPYC, Intel Xeon)."]}